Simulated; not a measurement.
{"formula": "C6H5Cl2NaO4S", "space_group": "P2_1/c", "property": "point defect", "of": {"defect": "N on O's site", "site": ["O", "4e", 0.1395, 0.63, 0.9012]}, "method": {"name": "r²SCAN+rVV10 supercell at one k-point, searched from several starting structures in PBEsol, corrected for its size, and set against HSE06's band edges", "program": "VASP 6.6.1, with our DFT code for the band edges and the permittivity, and pydefect 0.10.1 for the correction", "known_error": "Twenty-four acceptors' levels were 0.26 eV from measured ones on average, and mostly too deep; formation energies were 0.5 eV off for Schottky and Frenkel pairs, nearly all in halides, and a like calculation of neutral oxygen vacancies was 0.8 eV off."}, "notes": ["Only the nearest neighbours are listed, so longer bonds may be left out.", "The remaining notes are on the crystal's structure and ground state.", "The gap in r²SCAN+rVV10 is typically 20 to 30% too narrow, by our tests."], "caution": "Some of these results are doubtful; see the notes after them.", "values": {"stable_charges": null, "transition_levels": null, "formation_energy_with_fermi_level_at_valence_band_top_eV": null, "formation_energy_with_fermi_level_in_mid_gap_eV": null}, "structure": {"cell": {"a": 16.934, "b": 5.42, "c": 10.642, "beta": 105.64}, "sites": [["Na", "4e", 0.0805, 0.1006, 0.2156], ["H", "4e", 0.0661, 0.1537, 0.9218], ["H", "4e", 0.0855, 0.5738, 0.3496], ["H", "4e", 0.2603, 0.6681, 0.7503], ["H", "4e", 0.408, 0.1355, 0.1158], ["H", "4e", 0.4781, 0.1091, 0.8074], ["C", "4e", 0.2534, 0.5332, 0.1156], ["C", "4e", 0.2933, 0.6824, 0.2198], ["C", "4e", 0.296, 0.162, 0.5784], ["C", "4e", 0.3739, 0.6306, 0.2869], ["C", "4e", 0.3766, 0.2117, 0.6466], ["C", "4e", 0.4159, 0.0665, 0.7522], ["O", "4e", 0.05, 0.0706, 0.8373], ["O", "4e", 0.1058, 0.1395, 0.5616], ["O", "4e", 0.1258, 0.6996, 0.6058], ["O", "4e", 0.1395, 0.63, 0.9012], ["S", "4e", 0.1472, 0.5872, 0.04], ["Cl", "4e", 0.2518, 0.1516, 0.9469], ["Cl", "4e", 0.4213, 0.6908, 0.9216]], "relaxed_in": "r²SCAN+rVV10", "starting_structure": "a measured one from the Crystallography Open Database"}, "ground_state": {"method": "r²SCAN+rVV10", "program": "our DFT code", "energy_above_hull_meV_per_atom": 225, "magnetic_order": "none"}, "notes_on_the_results": {"notes": ["Charges from +1 to −1 were calculated, in a supercell of 152 atoms whose images lie 10.8 Å apart. There, at one mean-value k-point, away from Γ, VASP relaxed eleven defect structures with PBEsol, and then, with r²SCAN+rVV10, the best at each charge that the defect held. A relaxation stops, often at its first step in the second functional, once it is predicted to gain under 4 meV more in the first or 8 meV in the second, and that gain is counted. One that runs out of steps may have up to 50 meV left. The size correction (after Kumagai and Oba) uses a static permittivity of 3.1 to 4.1 by axis. Of three sites it is on the one that is lowest at a charge of −1, by 0.31 and 0.73 eV in PBEsol. Its other charges were started only there, and on another site its levels may differ. Of the four sites that O has, only three were calculated.", "The band edges are HSE06's, by our DFT code, 4.8 eV apart. Aligned by the mean electrostatic potential, HSE06's valence-band top lies 0.43 eV below r²SCAN+rVV10's, and its conduction-band bottom 0.38 eV above r²SCAN+rVV10's, whose gap is 3.99 eV with the supercell's settings. Unless it is said below, a deep level stays put while those edges move, so its depth changes by that edge's shift.", "The defect's levels aren't settled, since at a charge of +1 a run didn't finish or didn't settle.", "The study goes on without counting those runs of the defect, so none of the numbers below is settled. As the Fermi level rises through the gap, the defect's charge goes from 0 to −1. (0/−1) lies 2.66 eV above the valence-band top and 2.14 eV below the conduction-band bottom. A missing state could only deepen the acceptor level.", "At a charge of −1, it has 1 S at 1.48 Å and 1 H at 1.57 Å, where O had 1 S at 1.47 Å. At a charge of 0, with one unpaired electron and 71% of the atoms' spin on one N, it has 1 S at 1.55 Å and 1 H at 1.81 Å, where O had 1 S at 1.47 Å and 1 H at 1.86 Å.", "Formation energy, not settled: 3.86 eV with the Fermi level in mid-gap (3.86 eV at the valence-band top and 1.72 eV at the conduction-band bottom), with chemical potentials, counted from the elements at 0 K, of −1.03 eV for N and −2.08 eV for O, in equilibrium with elemental C, N₂ gas at 1000 K and 1 bar, solid CO₂ from the Materials Project, solid (H₃O)Cl from the Materials Project and solid (H₃O)Cl·2H₂O from the Materials Project. By these energies the crystal can't form from Cl₂, H₂ and O₂ at 1000 K and 1 bar (−1.20 eV for Cl, −0.71 eV for H and −1.10 eV for O), so, of the growths that its competing phases allow, the one that needs the least of those gases is taken, whether or not it is the best. These energies put the crystal 225 meV per atom above its competing phases of other formulas, so it is taken as level with them, which narrows the chemical potentials' range or fixes them.", "At a charge of −1 the defect can capture a hole from the valence-band top, which frees 2.66 eV. Its luminescence isn't settled, since its levels aren't, so these numbers are only for information. The atoms then move, by 3.1 amu^½ Å in mass-weighted distance, and give 0.88 eV to phonons, so the emission peaks at 1.78 eV. Of that relaxation, 0.16 eV is the correction for the cell's size, mostly for the ions' polarisation beyond it. The motion and its forces are only those within the cell. By the forces that set off that motion, the phonons' mean energy is 125 meV, and so the Huang–Rhys factor is 7.0. That makes the band 0.78 eV wide at half its height in the cold, and 0.78 eV at 300 K. The two states' parabolas cross 0.91 eV up, which is the classical barrier to capture without light. Any error in HSE06's gap passes into these energies.", "At a charge of +1 at least one starting structure didn't settle, or rearranged the whole cell, and is left out."]}, "run_times": {"this_property": ["Our DFT code, r²SCAN single point, 2 runs (76 atoms): 11 s (15 k-points) and 25 s (48 k-points) on 16 vCPUs (AMD EPYC).", "Our DFT code, r²SCAN single point with band energies, 7 runs (76 atoms): from 18 s (15 k-points, bands at 18 k-points) to 39 s (15 k-points, bands at 48 k-points) on 16 vCPUs (AMD EPYC), summing to 3.2 min.", "Our DFT code, HSE06 single point with band energies (76 atoms, 8 k-points, bands at 1 k-point): 4.8 min on 32 vCPUs (AMD EPYC).", "Our DFT code, r²SCAN DFPT Γ-point phonons, permittivity and Born charges with their ground state (76 atoms, 15 k-points, further k-points of its own for the field's response): 4.4 min on 16 vCPUs (AMD EPYC).", "pydefect, finite-size charge corrections, 9 runs: 2 to 3 s each on 4 vCPUs, summing to 25 s.", "Its runs, timed or not, include those on the perfect crystal, and any on an element, but not those behind its hull of competing phases."]}}